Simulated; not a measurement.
{"formula": "Cs2SnI3Cl", "space_group": "Immm", "property": "relaxed structure and formation energy", "method": {"name": "r²SCAN+rVV10", "program": "our DFT code"}, "notes": ["A learned potential took the relaxation's first steps, and DFT finished it. No distortion of lower symmetry was looked for, except any that an order of spins or orbitals brings, so the crystal may be unstable against one.", "The values with spin–orbit coupling rest on a further run, with no atom moved. All the others leave it out. In our tests on six compounds, our DFT code and VASP differed by 0.01 eV per atom on average in the coupling's effect on the formation energy.", "The hull is built from a list of measured and predicted phases of these elements, in the same method. Most of those were relaxed by a learned potential and then loosely by DFT, which in a few left the potential's cell as it was.", "A label such as I1 counts that element's sites, in the structure's order.", "The formation energy is relative to bcc Cs, grey Sn, solid I₂ and Cl₂ molecules.", "Our list of phases has no other structure of this formula, so none was compared.", "With spin–orbit coupling a gap in r²SCAN+rVV10 is usually too narrow, so it needn't be nearer the real one than the gap without."], "caution": "Some of these results are doubtful; see the notes after them.", "structure": {"cell": {"a": 5.522, "b": 6.098, "c": 19.31}, "sites": [["Cs", "4i", 0, 0, 0.3608], ["Sn", "2a", 0, 0, 0], ["I", "2d", 0.5, 0, 0.5], ["I", "4i", 0, 0, 0.1645], ["Cl", "2b", 0, 0.5, 0.5]], "relaxed_in": "r²SCAN+rVV10", "before_relaxation": {"source": "a calculated one from the Alexandria database", "space_group": "Immm", "cell": {"a": 5.632, "b": 6.246, "c": 19.744}, "sites": [["Cs", "4i", 0, 0, 0.3595], ["Sn", "2a", 0, 0, 0], ["I", "2d", 0.5, 0, 0.5], ["I", "4i", 0, 0, 0.1628], ["Cl", "2b", 0, 0.5, 0.5]]}}, "values": {"formation_energy_eV_per_atom": -1.409, "energy_above_hull_meV_per_atom": 31, "cohesive_energy_eV_per_atom": 2.94, "band_gap_eV": 1.07, "gap_is_direct": true, "least_direct_gap_eV": 1.07, "density_g_per_cm3": 4.09, "volume_Å3_per_atom": 46.45, "magnetic_order": "none", "formation_energy_with_spin_orbit_eV_per_atom": -1.395, "band_gap_with_spin_orbit_eV": 0.97, "least_direct_gap_with_spin_orbit_eV": 0.97, "dimensions_of_bonding": 3, "is_polar": false, "nearest_neighbours_Å": {"Sn–Cl": 2.76, "Sn–I": 3.05, "Cs–I": 3.79}, "neighbours": {"Cs": "7 I (1 at 3.79, 2 at 3.85 and 4 at 4.14 Å) and 2 Cl at 4.06 Å", "Sn": "2 Cl at 2.76 Å (180° apart) and 4 I (2 at 3.05 and 2 at 3.18 Å) [SnCl₂I₄ octahedron]", "I1": "2 Sn at 3.05 Å (180° apart) and 4 Cs at 3.85 Å", "I2": "1 Sn at 3.18 Å and 5 Cs (1 at 3.79 and 4 at 4.14 Å)", "Cl": "2 Sn at 2.76 Å (180° apart) and 4 Cs at 4.06 Å"}, "lowest_mixture_of_other_formulas": [{"formula": "Cs2SnI2Cl2", "space_group": "I4/mmm", "share_of_atoms": 0.5, "formation_energy_eV_per_atom": -1.599, "structure_is_from": "OQMD"}, {"formula": "CsSnI3", "space_group": "Pnma", "share_of_atoms": 0.357, "formation_energy_eV_per_atom": -1.071, "structure_is_from": "the Materials Project"}, {"formula": "CsI", "space_group": "Pm-3m", "share_of_atoms": 0.143, "formation_energy_eV_per_atom": -1.802, "structure_is_from": "the Materials Project"}], "energy_above_that_mixture_meV_per_atom": 31}, "notes_on_the_results": {"notes": ["Through its 4 I and 2 Cl, Sn shares corners with 4 Sn (Sn–Cl/I–Sn 180°). That count leaves out Cs.", "No moments survive from a start with parallel spins.", "The band gap is direct, at the zone-boundary point k = (0.5, 0.5, 0). Here k is in the reciprocal axes of the conventional cell.", "At its size, the gap in r²SCAN+rVV10 is typically 20 to 40% too narrow, by our tests, and can be under half the real one."], "on_the_method": {"known_error": "On compounds with a large volume per atom in our tests, it missed measured formation enthalpies by 0.06 eV per atom and volumes by 1.7% on average. Its competing phases and elements may have used any of our builds. Put on one zero, their energies agreed within 0.13 meV per atom in nine of ten, but about one magnetic run in fifty ended in another state."}}, "run_times": {"relaxation_and_ground_state": ["The learned potential PET-MAD, first guess at the structure, which DFT may not use (7 atoms): 12 s on 4 vCPUs (Intel Xeon).", "Our DFT code, r²SCAN+rVV10 single point, 2 runs (7 atoms): 8 s (24 k-points) and 15 s (32 k-points, spin-polarised) on 4 vCPUs (Intel Xeon).", "Our DFT code, r²SCAN+rVV10 relaxation (7 atoms, 32 k-points, 6 steps): 24 s on 4 vCPUs (Intel Xeon).", "Our DFT code, r²SCAN+rVV10 relaxation (7 atoms, 144 k-points, 5 steps): 13 s on 16 vCPUs (Intel Xeon).", "Our DFT code, r²SCAN+rVV10 single point with band energies, 2 runs (7 atoms, 32 k-points): 11 s (bands at 16 k-points) and 21 s (bands at 61 k-points) on 4 vCPUs (Intel Xeon).", "Our DFT code, r²SCAN+rVV10+SOC single point with band energies, 2 runs (7 atoms, 24 k-points): 9 s (bands at 11 k-points) and 12 s (with a search for the band edges over many further k-points) on 16 vCPUs (Intel Xeon).", "Together these used 15 vCPU-minutes."]}}